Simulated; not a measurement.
{"formula": "Bi6US12", "space_group": "R-3", "property": "Bader charges", "method": {"name": "r²SCAN+rVV10, with Bader's analysis of the density", "program": "our DFT code", "known_error": "In our tests on over 100 crystals, our DFT code's and VASP's mean charges of an element differed by 0.01 e in the median, and by about 0.3 e at most, in perchlorates, where our DFT code's match a calculation with all the electrons."}, "notes": ["A Bader charge is not an oxidation state: in a salt it's usually smaller, and in an alloy it also counts how the atoms share the space.", "Our own script averages the atoms' charges, and gives any maximum of the density on a bond between two like atoms of a non-metal or metalloid to those atoms.", "The values leave out spin–orbit coupling.", "The remaining notes are on the crystal's structure and ground state.", "Without spin–orbit coupling, the gap in r²SCAN+rVV10 of a compound of Pb, Bi or Po can be far wider than the real one, as it is in PbTe and Bi₂Te₃.", "With spin–orbit coupling a gap in r²SCAN+rVV10 is usually too narrow, so it needn't be nearer the real one than the gap without."], "values": {"mean_charges_e": {"Bi": 1.45, "U": 2.19, "S": -0.91}, "mean_basin_volumes_Å3": {"Bi": 22.1, "U": 17.6, "S": 28.3}}, "structure": {"cell": {"a": 12.247, "c": 11.308}, "sites": [["Bi", "18f", 0.0405, 0.2579, 0.6358], ["U", "3a", 0, 0, 0], ["S", "18f", 0.0331, 0.2121, 0.3891], ["S", "18f", 0.0389, 0.1916, 0.8775]], "relaxed_in": "r²SCAN+rVV10", "starting_structure": "a calculated one from the Alexandria database"}, "ground_state": {"method": "r²SCAN+rVV10", "program": "our DFT code", "energy_above_hull_meV_per_atom": 105, "magnetic_order": "none"}, "run_times": {"this_property": ["Our DFT code, r²SCAN+rVV10 single point with Bader charges (19 atoms, 100 k-points): 29 s on 16 vCPUs (Intel Xeon)."]}}